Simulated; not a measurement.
{"formula": "Ba8Au5", "space_group": "C2/m", "property": "Bader charges", "method": {"name": "r²SCAN, with Bader's analysis of the density", "program": "our DFT code", "known_error": "In our tests on over 100 crystals, our DFT code's and VASP's mean charges of an element differed by 0.01 e in the median, and by about 0.3 e at most, in perchlorates, where our DFT code's match a calculation with all the electrons."}, "notes": ["Sites are numbered by element in the order of the structure's list, and are given only where an element's atoms differ by 0.05 e or more.", "A Bader charge is not an oxidation state: in a salt it's usually smaller, and in an alloy it also counts how the atoms share the space.", "Our own script averages the atoms' charges, and gives any maximum of the density on a bond between two like atoms of a non-metal or metalloid to those atoms.", "Electrons between the atoms, as in an electride, count as an atom's unless the density has a maximum there.", "The values leave out spin–orbit coupling."], "structure": {"cell": {"a": 15.267, "b": 9.492, "c": 11.201, "beta": 132.64}, "sites": [["Ba", "4i", 0.0303, 0, 0.3267], ["Ba", "4i", 0.468, 0, 0.667], ["Ba", "8j", 0.2123, 0.2449, 0.1651], ["Au", "2a", 0, 0, 0], ["Au", "4h", 0, 0.2509, 0.5], ["Au", "4i", 0.2546, 0, -0.0001]], "relaxed_in": "r²SCAN", "starting_structure": "a calculated one from the Alexandria database"}, "values": {"mean_charges_e": {"Ba": 0.97, "Au": -1.55}, "charges_of_unlike_sites_e": {"Ba1": 1.01, "Ba2": 0.8, "Ba3": 1.03, "Au1": -1.54, "Au2": -1.62, "Au3": -1.48}, "mean_basin_volumes_Å3": {"Ba": 44.1, "Au": 48.8}}, "ground_state": {"method": "r²SCAN", "program": "our DFT code", "energy_above_hull_meV_per_atom": 16, "magnetic_order": "none"}, "run_times": {"this_property": ["Our DFT code, r²SCAN single point with Bader charges (13 atoms, 180 k-points): 30 s on 16 vCPUs (AMD EPYC)."]}}